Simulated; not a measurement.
{"series": "A molecule breaks one of a surface atom's bonds (the etchant: FNO; the proton's relay: none; the atom's end groups: F₃; the atom's bonds to the solid: 1; the earlier steps: 2 × HF; the kind of bond: one to the solid)", "what_changes": "the surface and its site", "about": "These values are gathered from the members' own records, and the series may have further members that aren't given here. A pair of members is compared in the methods that have both. The methods disagree on it if two put it in opposite orders, each by more than any stated margin, and it's otherwise too close to tell if one is within that margin. Signs are counted likewise. A percentage is null where the mean size is within the margin. Agreement between methods doesn't show that they're right.", "quantities": [{"quantity": "the barrier from the lowest earlier minimum on the surface to the saddle, in eV", "methods_and_checks": [{"for": ["amorphous SiO₂ with 4.1 F per nm²; site 1; (*O)SiF₃; bond to *O (a back bond)", "amorphous SiO₂ with 4.1 OH per nm²; site 1; (*O)SiF₃; bond to *O (a back bond)", "α-cristobalite SiO₂(101) with 4.9 F per nm²; site 1; (*O)SiF₃; bond to *O (a back bond)", "α-cristobalite SiO₂(101) with 4.9 single silanols per nm²; site 1; (*O)SiF₃; bond to *O (a back bond)", "β-Si₃N₄(0001) with 6.0 NH₂ and 6.0 NH per nm²; site 1; (*N)SiF₃; bond to *N (a back bond)"], "about": "Plane-wave PAW DFT on slabs in VASP 6.6.1, with no zero-point terms. A learned potential proposed the structures, r²SCAN+rVV10 converged them, and any other method is a single point on those. Where 17 saddles from the same search were set against experiments, mostly for small molecules on silicon and metals, r²SCAN+rVV10's energy from the gas was off by 0.38 eV on average (70% of their mean size), and too low in 16. Against seven measured activation energies of eliminations from silanes, halodisilanes and germanes in the gas, r²SCAN+rVV10 with zero-point terms was off by 0.18 eV on average (8%), and missed our mark on the changes between like reactions (0.28 eV off, or about 100% of their mean size). On those molecules ωB97M-V (7%) and CCSD(T) (5%) met our marks. The highest step of one atom's removal didn't predict the measured activation energies of eight whole etches of Si and SiO₂, and missed our mark. Three of those, all by halogens or their atoms, had a stage for which no path to a stable product was found, and the other five were off by 0.8 eV on average (about 80%). These checks, and any counts of repeated searches, are from calculations in our DFT code, another code. The quickest 26 of 28 steps that were searched afresh in both codes had the same sort of outcome, though in one a search found only a part of the path. Their r²SCAN+rVV10 barriers and other energies differed by a mean 0.018 eV (under 2%), and by at most 0.05 eV but for two reaction energies (0.13 and 0.28 eV), whose searches probably found different products. The other 2 weren't compared. RPBE has no dispersion term, so can put a state that dispersion binds, as it does a large adsorbed molecule, far too high. The methods' agreement is therefore also counted without it. A value “on a cluster” is a hybrid's on the slab, corrected to the named method on a cluster that is cut from it, and so isn't independent of that hybrid's."}, {"for": ["amorphous Si₃N₄ with 4.3 F and 4.3 NH per nm²; site 1; (*N)SiF₃; bond to *N (a back bond)"], "about": "Plane-wave PAW DFT on slabs in VASP 6.6.1, with no zero-point terms. A learned potential proposed the structures, r²SCAN+rVV10 converged them, and any other method is a single point on those. Where 17 saddles from the same search were set against experiments, mostly for small molecules on silicon and metals, r²SCAN+rVV10's energy from the gas was off by 0.38 eV on average (70% of their mean size), and too low in 16. Against seven measured activation energies of eliminations from silanes, halodisilanes and germanes in the gas, r²SCAN+rVV10 with zero-point terms was off by 0.18 eV on average (8%), and missed our mark on the changes between like reactions (0.28 eV off, or about 100% of their mean size). On those molecules ωB97M-V (7%) and CCSD(T) (5%) met our marks. The highest step of one atom's removal didn't predict the measured activation energies of eight whole etches of Si and SiO₂, and missed our mark. Three of those, all by halogens or their atoms, had a stage for which no path to a stable product was found, and the other five were off by 0.8 eV on average (about 80%). These checks, and any counts of repeated searches, are from calculations in our DFT code, another code. The quickest 26 of 28 steps that were searched afresh in both codes had the same sort of outcome, though in one a search found only a part of the path. Their r²SCAN+rVV10 barriers and other energies differed by a mean 0.018 eV (under 2%), and by at most 0.05 eV but for two reaction energies (0.13 and 0.28 eV), whose searches probably found different products. The other 2 weren't compared. RPBE has no dispersion term, so can put a state that dispersion binds, as it does a large adsorbed molecule, far too high. The methods' agreement is therefore also counted without it."}], "members": [{"member": "amorphous SiO₂ with 4.1 F per nm²; site 1; (*O)SiF₃; bond to *O (a back bond)", "note": "Its own record lists a doubt.", "r²SCAN+rVV10": 0.47, "CCSD(T) on a cluster": 0.62, "HSE06-D3(BJ)": 0.73, "rev-vdW-DF2": 0.6, "RPBE": 1.22, "ωB97M-V on a cluster": 0.67}, {"member": "amorphous SiO₂ with 4.1 OH per nm²; site 1; (*O)SiF₃; bond to *O (a back bond)", "note": "Its own record lists a doubt.", "r²SCAN+rVV10": 0.35, "CCSD(T) on a cluster": 0.39, "HSE06-D3(BJ)": 0.43, "rev-vdW-DF2": 0.38, "RPBE": 0.52, "ωB97M-V on a cluster": 0.38}, {"member": "amorphous Si₃N₄ with 4.3 F and 4.3 NH per nm²; site 1; (*N)SiF₃; bond to *N (a back bond)", "note": "Its own record lists a doubt.", "r²SCAN+rVV10": 0.42, "HSE06-D3(BJ)": 0.58, "rev-vdW-DF2": 0.46, "RPBE": 0.62}, {"member": "α-cristobalite SiO₂(101) with 4.9 F per nm²; site 1; (*O)SiF₃; bond to *O (a back bond)", "note": "Its own record lists a doubt.", "r²SCAN+rVV10": 0.59, "CCSD(T) on a cluster": 0.75, "HSE06-D3(BJ)": 0.79, "rev-vdW-DF2": 0.69, "RPBE": 1.12, "ωB97M-V on a cluster": 0.75}, {"member": "α-cristobalite SiO₂(101) with 4.9 single silanols per nm²; site 1; (*O)SiF₃; bond to *O (a back bond)", "note": "Its own record lists a doubt. Its saddle is very loose, or another motion's.", "r²SCAN+rVV10": 0.56, "CCSD(T) on a cluster": 0.61, "HSE06-D3(BJ)": 0.64, "rev-vdW-DF2": 0.63, "RPBE": 0.97, "ωB97M-V on a cluster": 0.59}, {"member": "β-Si₃N₄(0001) with 6.0 NH₂ and 6.0 NH per nm²; site 1; (*N)SiF₃; bond to *N (a back bond)", "note": "Its own record lists a doubt. It counts from a form of the surface 0.13 eV below the prepared one.", "HSE06-D3(BJ)": 0.6, "rev-vdW-DF2": 0.51, "RPBE": 0.94, "ωB97M-V on a cluster": 0.53}]}, {"quantity": "the largest rise on the whole way from the reactants to the products, any desorption included, in eV", "methods_and_checks": [{"for": ["amorphous SiO₂ with 4.1 F per nm²; site 1; (*O)SiF₃; bond to *O (a back bond)", "amorphous SiO₂ with 4.1 OH per nm²; site 1; (*O)SiF₃; bond to *O (a back bond)", "α-cristobalite SiO₂(101) with 4.9 F per nm²; site 1; (*O)SiF₃; bond to *O (a back bond)", "α-cristobalite SiO₂(101) with 4.9 single silanols per nm²; site 1; (*O)SiF₃; bond to *O (a back bond)", "β-Si₃N₄(0001) with 6.0 NH₂ and 6.0 NH per nm²; site 1; (*N)SiF₃; bond to *N (a back bond)"], "about": "Plane-wave PAW DFT on slabs in VASP 6.6.1, with no zero-point terms. A learned potential proposed the structures, r²SCAN+rVV10 converged them, and any other method is a single point on those. Where 17 saddles from the same search were set against experiments, mostly for small molecules on silicon and metals, r²SCAN+rVV10's energy from the gas was off by 0.38 eV on average (70% of their mean size), and too low in 16. Against seven measured activation energies of eliminations from silanes, halodisilanes and germanes in the gas, r²SCAN+rVV10 with zero-point terms was off by 0.18 eV on average (8%), and missed our mark on the changes between like reactions (0.28 eV off, or about 100% of their mean size). On those molecules ωB97M-V (7%) and CCSD(T) (5%) met our marks. The highest step of one atom's removal didn't predict the measured activation energies of eight whole etches of Si and SiO₂, and missed our mark. Three of those, all by halogens or their atoms, had a stage for which no path to a stable product was found, and the other five were off by 0.8 eV on average (about 80%). These checks, and any counts of repeated searches, are from calculations in our DFT code, another code. The quickest 26 of 28 steps that were searched afresh in both codes had the same sort of outcome, though in one a search found only a part of the path. Their r²SCAN+rVV10 barriers and other energies differed by a mean 0.018 eV (under 2%), and by at most 0.05 eV but for two reaction energies (0.13 and 0.28 eV), whose searches probably found different products. The other 2 weren't compared. RPBE has no dispersion term, so can put a state that dispersion binds, as it does a large adsorbed molecule, far too high. The methods' agreement is therefore also counted without it. A value “on a cluster” is a hybrid's on the slab, corrected to the named method on a cluster that is cut from it, and so isn't independent of that hybrid's."}, {"for": ["amorphous Si₃N₄ with 4.3 F and 4.3 NH per nm²; site 1; (*N)SiF₃; bond to *N (a back bond)"], "about": "Plane-wave PAW DFT on slabs in VASP 6.6.1, with no zero-point terms. A learned potential proposed the structures, r²SCAN+rVV10 converged them, and any other method is a single point on those. Where 17 saddles from the same search were set against experiments, mostly for small molecules on silicon and metals, r²SCAN+rVV10's energy from the gas was off by 0.38 eV on average (70% of their mean size), and too low in 16. Against seven measured activation energies of eliminations from silanes, halodisilanes and germanes in the gas, r²SCAN+rVV10 with zero-point terms was off by 0.18 eV on average (8%), and missed our mark on the changes between like reactions (0.28 eV off, or about 100% of their mean size). On those molecules ωB97M-V (7%) and CCSD(T) (5%) met our marks. The highest step of one atom's removal didn't predict the measured activation energies of eight whole etches of Si and SiO₂, and missed our mark. Three of those, all by halogens or their atoms, had a stage for which no path to a stable product was found, and the other five were off by 0.8 eV on average (about 80%). These checks, and any counts of repeated searches, are from calculations in our DFT code, another code. The quickest 26 of 28 steps that were searched afresh in both codes had the same sort of outcome, though in one a search found only a part of the path. Their r²SCAN+rVV10 barriers and other energies differed by a mean 0.018 eV (under 2%), and by at most 0.05 eV but for two reaction energies (0.13 and 0.28 eV), whose searches probably found different products. The other 2 weren't compared. RPBE has no dispersion term, so can put a state that dispersion binds, as it does a large adsorbed molecule, far too high. The methods' agreement is therefore also counted without it."}], "members": [{"member": "amorphous SiO₂ with 4.1 F per nm²; site 1; (*O)SiF₃; bond to *O (a back bond)", "note": "Its own record lists a doubt. In r²SCAN+rVV10 its surface after the step lies 0.22 eV above the lowest product found, so a better way to the gas may need up to that much less.", "r²SCAN+rVV10": 0.61, "CCSD(T) on a cluster": 0.62, "HSE06-D3(BJ)": 0.73, "rev-vdW-DF2": 0.6, "RPBE": 1.22, "ωB97M-V on a cluster": 0.68}, {"member": "amorphous SiO₂ with 4.1 OH per nm²; site 1; (*O)SiF₃; bond to *O (a back bond)", "note": "Its own record lists a doubt.", "r²SCAN+rVV10": 0.54, "CCSD(T) on a cluster": 0.39, "HSE06-D3(BJ)": 0.43, "rev-vdW-DF2": 0.38, "RPBE": 0.53, "ωB97M-V on a cluster": 0.41}, {"member": "amorphous Si₃N₄ with 4.3 F and 4.3 NH per nm²; site 1; (*N)SiF₃; bond to *N (a back bond)", "note": "Its own record lists a doubt.", "HSE06-D3(BJ)": 0.58, "rev-vdW-DF2": 0.46, "RPBE": 0.72}, {"member": "α-cristobalite SiO₂(101) with 4.9 F per nm²; site 1; (*O)SiF₃; bond to *O (a back bond)", "note": "Its own record lists a doubt.", "r²SCAN+rVV10": 0.59, "CCSD(T) on a cluster": 0.75, "HSE06-D3(BJ)": 0.79, "rev-vdW-DF2": 0.69, "RPBE": 1.12, "ωB97M-V on a cluster": 0.75}, {"member": "α-cristobalite SiO₂(101) with 4.9 single silanols per nm²; site 1; (*O)SiF₃; bond to *O (a back bond)", "note": "Its own record lists a doubt. Its saddle is very loose, or another motion's.", "r²SCAN+rVV10": 0.56, "CCSD(T) on a cluster": 0.61, "HSE06-D3(BJ)": 0.64, "rev-vdW-DF2": 0.63, "RPBE": 0.97, "ωB97M-V on a cluster": 0.59}, {"member": "β-Si₃N₄(0001) with 6.0 NH₂ and 6.0 NH per nm²; site 1; (*N)SiF₃; bond to *N (a back bond)", "note": "Its own record lists a doubt. It counts from a form of the surface 0.13 eV below the prepared one.", "HSE06-D3(BJ)": 0.6, "rev-vdW-DF2": 0.51, "RPBE": 1.0, "ωB97M-V on a cluster": 0.53}]}, {"quantity": "the saddle's energy from the gas, in eV", "methods_and_checks": [{"for": ["amorphous SiO₂ with 4.1 F per nm²; site 1; (*O)SiF₃; bond to *O (a back bond)", "amorphous SiO₂ with 4.1 OH per nm²; site 1; (*O)SiF₃; bond to *O (a back bond)", "α-cristobalite SiO₂(101) with 4.9 F per nm²; site 1; (*O)SiF₃; bond to *O (a back bond)", "α-cristobalite SiO₂(101) with 4.9 single silanols per nm²; site 1; (*O)SiF₃; bond to *O (a back bond)", "β-Si₃N₄(0001) with 6.0 NH₂ and 6.0 NH per nm²; site 1; (*N)SiF₃; bond to *N (a back bond)"], "about": "Plane-wave PAW DFT on slabs in VASP 6.6.1, with no zero-point terms. A learned potential proposed the structures, r²SCAN+rVV10 converged them, and any other method is a single point on those. Where 17 saddles from the same search were set against experiments, mostly for small molecules on silicon and metals, r²SCAN+rVV10's energy from the gas was off by 0.38 eV on average (70% of their mean size), and too low in 16. Against seven measured activation energies of eliminations from silanes, halodisilanes and germanes in the gas, r²SCAN+rVV10 with zero-point terms was off by 0.18 eV on average (8%), and missed our mark on the changes between like reactions (0.28 eV off, or about 100% of their mean size). On those molecules ωB97M-V (7%) and CCSD(T) (5%) met our marks. The highest step of one atom's removal didn't predict the measured activation energies of eight whole etches of Si and SiO₂, and missed our mark. Three of those, all by halogens or their atoms, had a stage for which no path to a stable product was found, and the other five were off by 0.8 eV on average (about 80%). These checks, and any counts of repeated searches, are from calculations in our DFT code, another code. The quickest 26 of 28 steps that were searched afresh in both codes had the same sort of outcome, though in one a search found only a part of the path. Their r²SCAN+rVV10 barriers and other energies differed by a mean 0.018 eV (under 2%), and by at most 0.05 eV but for two reaction energies (0.13 and 0.28 eV), whose searches probably found different products. The other 2 weren't compared. RPBE has no dispersion term, so can put a state that dispersion binds, as it does a large adsorbed molecule, far too high. The methods' agreement is therefore also counted without it. A value “on a cluster” is a hybrid's on the slab, corrected to the named method on a cluster that is cut from it, and so isn't independent of that hybrid's."}, {"for": ["amorphous Si₃N₄ with 4.3 F and 4.3 NH per nm²; site 1; (*N)SiF₃; bond to *N (a back bond)"], "about": "Plane-wave PAW DFT on slabs in VASP 6.6.1, with no zero-point terms. A learned potential proposed the structures, r²SCAN+rVV10 converged them, and any other method is a single point on those. Where 17 saddles from the same search were set against experiments, mostly for small molecules on silicon and metals, r²SCAN+rVV10's energy from the gas was off by 0.38 eV on average (70% of their mean size), and too low in 16. Against seven measured activation energies of eliminations from silanes, halodisilanes and germanes in the gas, r²SCAN+rVV10 with zero-point terms was off by 0.18 eV on average (8%), and missed our mark on the changes between like reactions (0.28 eV off, or about 100% of their mean size). On those molecules ωB97M-V (7%) and CCSD(T) (5%) met our marks. The highest step of one atom's removal didn't predict the measured activation energies of eight whole etches of Si and SiO₂, and missed our mark. Three of those, all by halogens or their atoms, had a stage for which no path to a stable product was found, and the other five were off by 0.8 eV on average (about 80%). These checks, and any counts of repeated searches, are from calculations in our DFT code, another code. The quickest 26 of 28 steps that were searched afresh in both codes had the same sort of outcome, though in one a search found only a part of the path. Their r²SCAN+rVV10 barriers and other energies differed by a mean 0.018 eV (under 2%), and by at most 0.05 eV but for two reaction energies (0.13 and 0.28 eV), whose searches probably found different products. The other 2 weren't compared. RPBE has no dispersion term, so can put a state that dispersion binds, as it does a large adsorbed molecule, far too high. The methods' agreement is therefore also counted without it."}], "members": [{"member": "amorphous SiO₂ with 4.1 F per nm²; site 1; (*O)SiF₃; bond to *O (a back bond)", "note": "Its own record lists a doubt.", "r²SCAN+rVV10": 0.08, "CCSD(T) on a cluster": 0.26, "HSE06-D3(BJ)": 0.38, "rev-vdW-DF2": 0.21, "RPBE": 0.95, "ωB97M-V on a cluster": 0.33}, {"member": "amorphous SiO₂ with 4.1 OH per nm²; site 1; (*O)SiF₃; bond to *O (a back bond)", "note": "Its own record lists a doubt.", "r²SCAN+rVV10": -0.1, "CCSD(T) on a cluster": 0.03, "HSE06-D3(BJ)": 0.1, "rev-vdW-DF2": 0.0, "RPBE": 0.53, "ωB97M-V on a cluster": 0.03}, {"member": "amorphous Si₃N₄ with 4.3 F and 4.3 NH per nm²; site 1; (*N)SiF₃; bond to *N (a back bond)", "note": "Its own record lists a doubt.", "r²SCAN+rVV10": -0.06, "HSE06-D3(BJ)": 0.29, "rev-vdW-DF2": 0.04, "RPBE": 0.72}, {"member": "α-cristobalite SiO₂(101) with 4.9 F per nm²; site 1; (*O)SiF₃; bond to *O (a back bond)", "note": "Its own record lists a doubt.", "r²SCAN+rVV10": 0.04, "CCSD(T) on a cluster": 0.3, "HSE06-D3(BJ)": 0.39, "rev-vdW-DF2": 0.22, "RPBE": 1.07, "ωB97M-V on a cluster": 0.33}, {"member": "α-cristobalite SiO₂(101) with 4.9 single silanols per nm²; site 1; (*O)SiF₃; bond to *O (a back bond)", "note": "Its own record lists a doubt. Its saddle is very loose, or another motion's.", "r²SCAN+rVV10": -0.01, "CCSD(T) on a cluster": 0.15, "HSE06-D3(BJ)": 0.21, "rev-vdW-DF2": 0.13, "RPBE": 0.89, "ωB97M-V on a cluster": 0.17}, {"member": "β-Si₃N₄(0001) with 6.0 NH₂ and 6.0 NH per nm²; site 1; (*N)SiF₃; bond to *N (a back bond)", "note": "Its own record lists a doubt. It counts from a form of the surface 0.13 eV below the prepared one.", "r²SCAN+rVV10": -0.01, "HSE06-D3(BJ)": 0.37, "rev-vdW-DF2": 0.1, "RPBE": 1.0, "ωB97M-V on a cluster": 0.3}], "agreement": {"margin": 0.03, "all methods but CCSD(T) on a cluster and RPBE and ωB97M-V on a cluster": {"on_each_member's_sign": {"agree": 2, "disagree": 2, "too_close_to_tell": 2}, "on_each_pair's_order": {"agree": 10, "disagree": 1, "too_close_to_tell": 4}}, "all methods": {"on_each_member's_sign": {"agree": 2, "disagree": 2, "too_close_to_tell": 2}, "on_each_pair's_order": {"agree": 10, "disagree": 3, "too_close_to_tell": 2}}, "HSE06-D3(BJ) against r²SCAN+rVV10": {"on_each_member's_sign": {"agree": 2, "disagree": 2, "too_close_to_tell": 2}, "on_each_pair's_order": {"agree": 10, "disagree": 1, "too_close_to_tell": 4}, "mean_difference": 0.3, "mean_absolute_difference_as_percent_of_the_mean_size": 600.0, "mean_absolute_difference_in_changes_between_members_as_percent_of_their_mean_size": 111.7}, "rev-vdW-DF2 against r²SCAN+rVV10": {"on_each_member's_sign": {"agree": 2, "disagree": 1, "too_close_to_tell": 3}, "on_each_pair's_order": {"agree": 13, "disagree": 0, "too_close_to_tell": 2}, "mean_difference": 0.127, "mean_absolute_difference_as_percent_of_the_mean_size": 253.3, "mean_absolute_difference_in_changes_between_members_as_percent_of_their_mean_size": 45.0}, "RPBE against r²SCAN+rVV10": {"on_each_member's_sign": {"agree": 2, "disagree": 2, "too_close_to_tell": 2}, "on_each_pair's_order": {"agree": 12, "disagree": 2, "too_close_to_tell": 1}, "mean_difference": 0.87, "mean_absolute_difference_as_percent_of_the_mean_size": 1740.0, "mean_absolute_difference_in_changes_between_members_as_percent_of_their_mean_size": 226.7}, "ωB97M-V on a cluster against r²SCAN+rVV10": {"on_each_member's_sign": {"agree": 2, "disagree": 0, "too_close_to_tell": 3}, "on_each_pair's_order": {"agree": 6, "disagree": 0, "too_close_to_tell": 4}, "mean_difference": 0.232, "mean_absolute_difference_as_percent_of_the_mean_size": 483.3, "mean_absolute_difference_in_changes_between_members_as_percent_of_their_mean_size": 114.6}, "CCSD(T) on a cluster against r²SCAN+rVV10": {"on_each_member's_sign": {"agree": 2, "disagree": 0, "too_close_to_tell": 2}, "on_each_pair's_order": {"agree": 5, "disagree": 1}, "mean_difference": 0.182, "mean_absolute_difference_as_percent_of_the_mean_size": 317.4, "mean_absolute_difference_in_changes_between_members_as_percent_of_their_mean_size": 69.5}}}, {"quantity": "the adsorption energy, in eV", "methods_and_checks": [{"for": ["amorphous SiO₂ with 4.1 F per nm²; site 1; (*O)SiF₃; bond to *O (a back bond)", "amorphous SiO₂ with 4.1 OH per nm²; site 1; (*O)SiF₃; bond to *O (a back bond)", "α-cristobalite SiO₂(101) with 4.9 F per nm²; site 1; (*O)SiF₃; bond to *O (a back bond)", "α-cristobalite SiO₂(101) with 4.9 single silanols per nm²; site 1; (*O)SiF₃; bond to *O (a back bond)", "β-Si₃N₄(0001) with 6.0 NH₂ and 6.0 NH per nm²; site 1; (*N)SiF₃; bond to *N (a back bond)"], "about": "Plane-wave PAW DFT on slabs in VASP 6.6.1, with no zero-point terms. A learned potential proposed the structures, r²SCAN+rVV10 converged them, and any other method is a single point on those. Where 17 saddles from the same search were set against experiments, mostly for small molecules on silicon and metals, r²SCAN+rVV10's energy from the gas was off by 0.38 eV on average (70% of their mean size), and too low in 16. Against seven measured activation energies of eliminations from silanes, halodisilanes and germanes in the gas, r²SCAN+rVV10 with zero-point terms was off by 0.18 eV on average (8%), and missed our mark on the changes between like reactions (0.28 eV off, or about 100% of their mean size). On those molecules ωB97M-V (7%) and CCSD(T) (5%) met our marks. The highest step of one atom's removal didn't predict the measured activation energies of eight whole etches of Si and SiO₂, and missed our mark. Three of those, all by halogens or their atoms, had a stage for which no path to a stable product was found, and the other five were off by 0.8 eV on average (about 80%). These checks, and any counts of repeated searches, are from calculations in our DFT code, another code. The quickest 26 of 28 steps that were searched afresh in both codes had the same sort of outcome, though in one a search found only a part of the path. Their r²SCAN+rVV10 barriers and other energies differed by a mean 0.018 eV (under 2%), and by at most 0.05 eV but for two reaction energies (0.13 and 0.28 eV), whose searches probably found different products. The other 2 weren't compared. RPBE has no dispersion term, so can put a state that dispersion binds, as it does a large adsorbed molecule, far too high. The methods' agreement is therefore also counted without it. A value “on a cluster” is a hybrid's on the slab, corrected to the named method on a cluster that is cut from it, and so isn't independent of that hybrid's."}, {"for": ["amorphous Si₃N₄ with 4.3 F and 4.3 NH per nm²; site 1; (*N)SiF₃; bond to *N (a back bond)"], "about": "Plane-wave PAW DFT on slabs in VASP 6.6.1, with no zero-point terms. A learned potential proposed the structures, r²SCAN+rVV10 converged them, and any other method is a single point on those. Where 17 saddles from the same search were set against experiments, mostly for small molecules on silicon and metals, r²SCAN+rVV10's energy from the gas was off by 0.38 eV on average (70% of their mean size), and too low in 16. Against seven measured activation energies of eliminations from silanes, halodisilanes and germanes in the gas, r²SCAN+rVV10 with zero-point terms was off by 0.18 eV on average (8%), and missed our mark on the changes between like reactions (0.28 eV off, or about 100% of their mean size). On those molecules ωB97M-V (7%) and CCSD(T) (5%) met our marks. The highest step of one atom's removal didn't predict the measured activation energies of eight whole etches of Si and SiO₂, and missed our mark. Three of those, all by halogens or their atoms, had a stage for which no path to a stable product was found, and the other five were off by 0.8 eV on average (about 80%). These checks, and any counts of repeated searches, are from calculations in our DFT code, another code. The quickest 26 of 28 steps that were searched afresh in both codes had the same sort of outcome, though in one a search found only a part of the path. Their r²SCAN+rVV10 barriers and other energies differed by a mean 0.018 eV (under 2%), and by at most 0.05 eV but for two reaction energies (0.13 and 0.28 eV), whose searches probably found different products. The other 2 weren't compared. RPBE has no dispersion term, so can put a state that dispersion binds, as it does a large adsorbed molecule, far too high. The methods' agreement is therefore also counted without it."}], "members": [{"member": "amorphous SiO₂ with 4.1 F per nm²; site 1; (*O)SiF₃; bond to *O (a back bond)", "note": "Its own record lists a doubt.", "r²SCAN+rVV10": -0.4, "CCSD(T) on a cluster": -0.37, "HSE06-D3(BJ)": -0.35, "rev-vdW-DF2": -0.39, "RPBE": -0.26, "ωB97M-V on a cluster": -0.34}, {"member": "amorphous SiO₂ with 4.1 OH per nm²; site 1; (*O)SiF₃; bond to *O (a back bond)", "note": "Its own record lists a doubt.", "CCSD(T) on a cluster": -0.36, "HSE06-D3(BJ)": -0.33, "rev-vdW-DF2": -0.38, "RPBE": 0.01, "ωB97M-V on a cluster": -0.35}, {"member": "amorphous Si₃N₄ with 4.3 F and 4.3 NH per nm²; site 1; (*N)SiF₃; bond to *N (a back bond)", "note": "Its own record lists a doubt.", "r²SCAN+rVV10": -0.48, "HSE06-D3(BJ)": -0.29, "rev-vdW-DF2": -0.42, "RPBE": 0.1}, {"member": "α-cristobalite SiO₂(101) with 4.9 F per nm²; site 1; (*O)SiF₃; bond to *O (a back bond)", "note": "Its own record lists a doubt.", "r²SCAN+rVV10": -0.55, "CCSD(T) on a cluster": -0.44, "HSE06-D3(BJ)": -0.4, "rev-vdW-DF2": -0.47, "RPBE": -0.04, "ωB97M-V on a cluster": -0.43}, {"member": "α-cristobalite SiO₂(101) with 4.9 single silanols per nm²; site 1; (*O)SiF₃; bond to *O (a back bond)", "note": "Its own record lists a doubt.", "r²SCAN+rVV10": -0.57, "CCSD(T) on a cluster": -0.47, "HSE06-D3(BJ)": -0.43, "rev-vdW-DF2": -0.5, "RPBE": -0.07, "ωB97M-V on a cluster": -0.42}, {"member": "β-Si₃N₄(0001) with 6.0 NH₂ and 6.0 NH per nm²; site 1; (*N)SiF₃; bond to *N (a back bond)", "note": "Its own record lists a doubt. It counts from a form of the surface 0.13 eV below the prepared one.", "r²SCAN+rVV10": -0.47, "HSE06-D3(BJ)": -0.23, "rev-vdW-DF2": -0.41, "RPBE": 0.07, "ωB97M-V on a cluster": -0.23}]}, {"quantity": "the reaction energy, in eV", "methods_and_checks": [{"for": ["amorphous SiO₂ with 4.1 F per nm²; site 1; (*O)SiF₃; bond to *O (a back bond)", "amorphous SiO₂ with 4.1 OH per nm²; site 1; (*O)SiF₃; bond to *O (a back bond)", "α-cristobalite SiO₂(101) with 4.9 F per nm²; site 1; (*O)SiF₃; bond to *O (a back bond)", "α-cristobalite SiO₂(101) with 4.9 single silanols per nm²; site 1; (*O)SiF₃; bond to *O (a back bond)", "β-Si₃N₄(0001) with 6.0 NH₂ and 6.0 NH per nm²; site 1; (*N)SiF₃; bond to *N (a back bond)"], "about": "Plane-wave PAW DFT on slabs in VASP 6.6.1, with no zero-point terms. A learned potential proposed the structures, r²SCAN+rVV10 converged them, and any other method is a single point on those. Where 17 saddles from the same search were set against experiments, mostly for small molecules on silicon and metals, r²SCAN+rVV10's energy from the gas was off by 0.38 eV on average (70% of their mean size), and too low in 16. Against seven measured activation energies of eliminations from silanes, halodisilanes and germanes in the gas, r²SCAN+rVV10 with zero-point terms was off by 0.18 eV on average (8%), and missed our mark on the changes between like reactions (0.28 eV off, or about 100% of their mean size). On those molecules ωB97M-V (7%) and CCSD(T) (5%) met our marks. The highest step of one atom's removal didn't predict the measured activation energies of eight whole etches of Si and SiO₂, and missed our mark. Three of those, all by halogens or their atoms, had a stage for which no path to a stable product was found, and the other five were off by 0.8 eV on average (about 80%). These checks, and any counts of repeated searches, are from calculations in our DFT code, another code. The quickest 26 of 28 steps that were searched afresh in both codes had the same sort of outcome, though in one a search found only a part of the path. Their r²SCAN+rVV10 barriers and other energies differed by a mean 0.018 eV (under 2%), and by at most 0.05 eV but for two reaction energies (0.13 and 0.28 eV), whose searches probably found different products. The other 2 weren't compared. RPBE has no dispersion term, so can put a state that dispersion binds, as it does a large adsorbed molecule, far too high. The methods' agreement is therefore also counted without it. A value “on a cluster” is a hybrid's on the slab, corrected to the named method on a cluster that is cut from it, and so isn't independent of that hybrid's."}, {"for": ["amorphous Si₃N₄ with 4.3 F and 4.3 NH per nm²; site 1; (*N)SiF₃; bond to *N (a back bond)"], "about": "Plane-wave PAW DFT on slabs in VASP 6.6.1, with no zero-point terms. A learned potential proposed the structures, r²SCAN+rVV10 converged them, and any other method is a single point on those. Where 17 saddles from the same search were set against experiments, mostly for small molecules on silicon and metals, r²SCAN+rVV10's energy from the gas was off by 0.38 eV on average (70% of their mean size), and too low in 16. Against seven measured activation energies of eliminations from silanes, halodisilanes and germanes in the gas, r²SCAN+rVV10 with zero-point terms was off by 0.18 eV on average (8%), and missed our mark on the changes between like reactions (0.28 eV off, or about 100% of their mean size). On those molecules ωB97M-V (7%) and CCSD(T) (5%) met our marks. The highest step of one atom's removal didn't predict the measured activation energies of eight whole etches of Si and SiO₂, and missed our mark. Three of those, all by halogens or their atoms, had a stage for which no path to a stable product was found, and the other five were off by 0.8 eV on average (about 80%). These checks, and any counts of repeated searches, are from calculations in our DFT code, another code. The quickest 26 of 28 steps that were searched afresh in both codes had the same sort of outcome, though in one a search found only a part of the path. Their r²SCAN+rVV10 barriers and other energies differed by a mean 0.018 eV (under 2%), and by at most 0.05 eV but for two reaction energies (0.13 and 0.28 eV), whose searches probably found different products. The other 2 weren't compared. RPBE has no dispersion term, so can put a state that dispersion binds, as it does a large adsorbed molecule, far too high. The methods' agreement is therefore also counted without it."}], "members": [{"member": "amorphous SiO₂ with 4.1 F per nm²; site 1; (*O)SiF₃; bond to *O (a back bond)", "note": "Its own record lists a doubt. It's to the lowest product found. The path's own is +0.21 eV in r²SCAN+rVV10.", "r²SCAN+rVV10": -0.01, "HSE06-D3(BJ)": 0.05, "rev-vdW-DF2": -0.06, "RPBE": -0.34}, {"member": "amorphous SiO₂ with 4.1 OH per nm²; site 1; (*O)SiF₃; bond to *O (a back bond)", "note": "Its own record lists a doubt.", "r²SCAN+rVV10": 0.03, "CCSD(T) on a cluster": -0.01, "HSE06-D3(BJ)": 0.03, "rev-vdW-DF2": 0.0, "RPBE": -0.17, "ωB97M-V on a cluster": 0.06}, {"member": "amorphous Si₃N₄ with 4.3 F and 4.3 NH per nm²; site 1; (*N)SiF₃; bond to *N (a back bond)", "note": "Its own record lists a doubt.", "r²SCAN+rVV10": -0.79, "HSE06-D3(BJ)": -0.81, "rev-vdW-DF2": -0.75, "RPBE": -0.83}, {"member": "α-cristobalite SiO₂(101) with 4.9 F per nm²; site 1; (*O)SiF₃; bond to *O (a back bond)", "note": "Its own record lists a doubt. It's to the lowest product found. The path's own is -0.06 eV in r²SCAN+rVV10.", "r²SCAN+rVV10": -0.11, "HSE06-D3(BJ)": -0.04, "rev-vdW-DF2": -0.16, "RPBE": -0.32}, {"member": "α-cristobalite SiO₂(101) with 4.9 single silanols per nm²; site 1; (*O)SiF₃; bond to *O (a back bond)", "note": "Its own record lists a doubt.", "r²SCAN+rVV10": -0.07, "CCSD(T) on a cluster": -0.01, "HSE06-D3(BJ)": 0.04, "rev-vdW-DF2": -0.09, "RPBE": -0.21, "ωB97M-V on a cluster": 0.09}, {"member": "β-Si₃N₄(0001) with 6.0 NH₂ and 6.0 NH per nm²; site 1; (*N)SiF₃; bond to *N (a back bond)", "note": "Its own record lists a doubt. It counts from a form of the surface 0.13 eV below the prepared one. It's to the lowest product found. The path's own is -1.12 eV in r²SCAN+rVV10.", "r²SCAN+rVV10": -1.22, "HSE06-D3(BJ)": -1.23, "rev-vdW-DF2": -1.15, "RPBE": -1.29}], "agreement": {"margin": 0.03, "all methods but RPBE and CCSD(T) on a cluster and ωB97M-V on a cluster": {"on_each_member's_sign": {"agree": 3, "disagree": 2, "too_close_to_tell": 1}, "on_each_pair's_order": {"agree": 12, "disagree": 0, "too_close_to_tell": 3}}, "all methods": {"on_each_member's_sign": {"agree": 3, "disagree": 3}, "on_each_pair's_order": {"agree": 11, "disagree": 1, "too_close_to_tell": 3}}, "HSE06-D3(BJ) against r²SCAN+rVV10": {"on_each_member's_sign": {"agree": 3, "disagree": 1, "too_close_to_tell": 2}, "on_each_pair's_order": {"agree": 12, "disagree": 0, "too_close_to_tell": 3}, "mean_difference": 0.035, "mean_absolute_difference_as_percent_of_the_mean_size": 12.1, "mean_absolute_difference_in_changes_between_members_as_percent_of_their_mean_size": 11.0}, "rev-vdW-DF2 against r²SCAN+rVV10": {"on_each_member's_sign": {"agree": 4, "disagree": 0, "too_close_to_tell": 2}, "on_each_pair's_order": {"agree": 14, "disagree": 0, "too_close_to_tell": 1}, "mean_difference": -0.00667, "mean_absolute_difference_as_percent_of_the_mean_size": 11.7, "mean_absolute_difference_in_changes_between_members_as_percent_of_their_mean_size": 10.2}, "RPBE against r²SCAN+rVV10": {"on_each_member's_sign": {"agree": 4, "disagree": 0, "too_close_to_tell": 2}, "on_each_pair's_order": {"agree": 13, "disagree": 1, "too_close_to_tell": 1}, "mean_difference": -0.165, "mean_absolute_difference_as_percent_of_the_mean_size": 44.4, "mean_absolute_difference_in_changes_between_members_as_percent_of_their_mean_size": 22.4}, "CCSD(T) on a cluster against r²SCAN+rVV10": {"on_each_member's_sign": {"agree": 0, "disagree": 0, "too_close_to_tell": 2}, "on_each_pair's_order": {"agree": 0, "disagree": 0, "too_close_to_tell": 1}, "mean_difference": 0.01, "mean_absolute_difference_as_percent_of_the_mean_size": 100.0, "mean_absolute_difference_in_changes_between_members_as_percent_of_their_mean_size": 100.0}, "ωB97M-V on a cluster against r²SCAN+rVV10": {"on_each_member's_sign": {"agree": 0, "disagree": 1, "too_close_to_tell": 1}, "on_each_pair's_order": {"agree": 0, "disagree": 0, "too_close_to_tell": 1}, "mean_difference": 0.095, "mean_absolute_difference_as_percent_of_the_mean_size": 190.0, "mean_absolute_difference_in_changes_between_members_as_percent_of_their_mean_size": 130.0}}}]}